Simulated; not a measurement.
{"formula": "BiTeAt", "space_group": "P3m1", "property": "electric field gradients and quadrupole couplings", "method": {"name": "r²SCAN+rVV10", "program": "dft", "known_error": "In our tests on 74 crystals, 83 quadrupole couplings of various elements lay typically 10% from the measured ones, and within 25% four times in five, though small ones can be far off."}, "notes": ["The gradients are for atoms at rest. Vzz is the tensor's principal value of largest size. A coupling is the size of eQVzz/h, for the isotope's tabulated quadrupole moment Q (Stone, IAEA, INDC(NDS)-0833, 2021, and for Bi arXiv:2503.19488). The gradients are calculated with harder PAW data than usual, which can change the gradients at elements other than Bi by about a tenth.", "Spin–orbit coupling is left out, which can move the gradients at and beside Bi, Te and At. In our tests it moved some heavy elements' by next to nothing, and Bi's in Bi₂Se₃ by over half.", "The remaining notes are on the crystal's structure and ground state.", "Nearly all the compounds of At from which the hull is built are copies of like elements' compounds, so a missing competing phase is likelier than usual.", "Spin–orbit coupling, left out unless a result names it, is strong in At. In our r²SCAN tests it raised four astatides' formation energies by 0.2 eV per At atom, lowered KAtF₄'s by as much, and narrowed the astatides' gaps by up to 0.9 eV.", "The ground state's two gaps alone don't show whether spin–orbit coupling has inverted the bands.", "Without spin–orbit coupling, the gap in r²SCAN+rVV10 of a compound of Pb, Bi or Po can be far wider than the real one, as it is in PbTe and Bi₂Te₃.", "With spin–orbit coupling a gap in r²SCAN+rVV10 is usually too narrow, unless the bands are inverted, so it needn't be nearer the real one than the gap without."], "values": {"sites": {"Bi": {"Vzz_1e21_V_per_m2": 3.77, "asymmetry": 0.0, "Vzz_axis": "along c", "isotope": "209Bi", "quadrupole_coupling_size_MHz": 38.5, "highest_NQR_line_MHz": 6.42}, "Te": {"Vzz_1e21_V_per_m2": -6.73, "asymmetry": 0.0}, "At": {"Vzz_1e21_V_per_m2": 33.6, "asymmetry": 0.0}}}, "structure": {"cell": {"a": 4.392, "c": 7.076}, "sites": [["Bi", "1a", 0, 0, 0], ["Te", "1b", "1/3", "2/3", 0.2387], ["At", "1c", "2/3", "1/3", 0.6922]], "relaxed_in": "r²SCAN+rVV10", "starting_structure": "a guess, made by putting other elements into another crystal's structure, with its cell estimated from like compounds, by learned potentials and a fit to DFT's volumes"}, "ground_state": {"method": "r²SCAN+rVV10", "program": "dft", "energy_above_hull_meV_per_atom": 0, "magnetic_order": "none"}, "notes_on_the_results": {"notes": ["By Löwdin's projections, Bi's p orbital along the axis of Vzz holds 0.85 electrons, and the two across it 0.86 each on average. These counts move charge from anions to cations, so they compare only between sites with like neighbours, and to about 0.03 electron. In our tests an imbalance of under 0.2 electron followed the gradient poorly."]}, "run_times": {"this_property": ["r²SCAN+rVV10 single point with electric field gradients (3 atoms, 450 k-points, 800 eV cutoff): 16 s on 4 vCPUs (AMD EPYC).", "r²SCAN+rVV10 single point (3 atoms, 450 k-points): 10 s on 4 vCPUs (AMD EPYC).", "Together these used 1.7 vCPU-minutes."]}}